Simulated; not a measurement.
{"series": "Responses to fields and strains: Al0.83Sc0.17N with n Ga on cation sites, in a cell of 48 formula units, stress-free", "what_changes": "the number n", "about": "These values are gathered from the members' own records, and the series may have further members that aren't given here. A pair of members is compared in the methods that have both. The methods disagree on it if two put it in opposite orders, each by more than any stated margin, and it's otherwise too close to tell if one is within that margin. Signs are counted likewise. A percentage is null where the mean size is within the margin. Agreement between methods doesn't show that they're right.", "quantities": [{"quantity": "the wurtzite phase's static permittivity along c", "methods_and_checks": ["DFT, for one domain at 0 K, from structures that the learned potential PET-MAD proposed. Each functional has its own relaxations. Against measurements, the static permittivity of stress-free cells in r²SCAN+rVV10 had errors of −35 to +15% (9 values) in AlN and its alloys."], "members": [{"member": "n = 0 (Al40Sc8N48)", "r²SCAN+rVV10": 10.92, "r²SCAN": 10.94, "PBEsol": 11.66, "LDA": 11.41, "HSE06": 10.86}, {"member": "n = 4 (Al36Sc8Ga4N48)", "r²SCAN+rVV10": 10.96, "r²SCAN": 10.99, "PBEsol": 11.67, "LDA": 11.41, "HSE06": 10.87}, {"member": "n = 8 (Al32Sc8Ga8N48)", "r²SCAN+rVV10": 11.01, "r²SCAN": 11.05, "PBEsol": 11.71, "LDA": 11.42, "HSE06": 10.9}, {"member": "n = 16 (Al24Ga16Sc8N48)", "r²SCAN+rVV10": 11.09, "r²SCAN": 11.14, "PBEsol": 11.76, "LDA": 11.44, "HSE06": 10.93}, {"member": "n = 24 (Ga24Al16Sc8N48)", "r²SCAN+rVV10": 11.22, "r²SCAN": 11.28, "PBEsol": 11.88, "LDA": 11.53, "HSE06": 11.02}], "agreement": {"margin": 0.05, "all methods": {"on_each_member's_sign": {"agree": 5, "disagree": 0}, "on_each_pair's_order": {"agree": 4, "disagree": 0, "too_close_to_tell": 6}}, "r²SCAN against r²SCAN+rVV10": {"on_each_member's_sign": {"agree": 5, "disagree": 0}, "on_each_pair's_order": {"agree": 8, "disagree": 0, "too_close_to_tell": 2}, "mean_difference": 0.04, "mean_absolute_difference_as_percent_of_the_mean_size": 0.4, "mean_absolute_difference_in_changes_between_members_as_percent_of_their_mean_size": 13.7}, "PBEsol against r²SCAN+rVV10": {"on_each_member's_sign": {"agree": 5, "disagree": 0}, "on_each_pair's_order": {"agree": 6, "disagree": 0, "too_close_to_tell": 4}, "mean_difference": 0.696, "mean_absolute_difference_as_percent_of_the_mean_size": 6.3, "mean_absolute_difference_in_changes_between_members_as_percent_of_their_mean_size": 27.4}, "LDA against r²SCAN+rVV10": {"on_each_member's_sign": {"agree": 5, "disagree": 0}, "on_each_pair's_order": {"agree": 4, "disagree": 0, "too_close_to_tell": 6}, "mean_difference": 0.402, "mean_absolute_difference_as_percent_of_the_mean_size": 3.6, "mean_absolute_difference_in_changes_between_members_as_percent_of_their_mean_size": 63.0}, "HSE06 against r²SCAN+rVV10": {"on_each_member's_sign": {"agree": 5, "disagree": 0}, "on_each_pair's_order": {"agree": 6, "disagree": 0, "too_close_to_tell": 4}, "mean_difference": -0.124, "mean_absolute_difference_as_percent_of_the_mean_size": 1.1, "mean_absolute_difference_in_changes_between_members_as_percent_of_their_mean_size": 47.9}}}, {"quantity": "the wurtzite phase's e33, in C/m²", "methods_and_checks": ["DFT, for one domain at 0 K, from structures that the learned potential PET-MAD proposed. Each functional has its own relaxations. Against measurements, the constants e of stress-free cells in r²SCAN+rVV10 had errors of −13 to +24% (14 values) in AlN and its alloys."], "members": [{"member": "n = 0 (Al40Sc8N48)", "r²SCAN+rVV10": 1.99, "r²SCAN": 1.92, "PBEsol": 2.08, "LDA": 2.18, "HSE06": 2.01}, {"member": "n = 4 (Al36Sc8Ga4N48)", "r²SCAN+rVV10": 1.87, "r²SCAN": 1.8, "PBEsol": 1.94, "LDA": 2.03, "HSE06": 1.88}, {"member": "n = 8 (Al32Sc8Ga8N48)", "r²SCAN+rVV10": 1.77, "r²SCAN": 1.7, "PBEsol": 1.82, "LDA": 1.91, "HSE06": 1.78}, {"member": "n = 16 (Al24Ga16Sc8N48)", "r²SCAN+rVV10": 1.57, "r²SCAN": 1.51, "PBEsol": 1.59, "LDA": 1.68, "HSE06": 1.57}, {"member": "n = 24 (Ga24Al16Sc8N48)", "r²SCAN+rVV10": 1.42, "r²SCAN": 1.35, "PBEsol": 1.42, "LDA": 1.5, "HSE06": 1.41}], "agreement": {"margin": 0.015, "all methods": {"on_each_member's_sign": {"agree": 5, "disagree": 0}, "on_each_pair's_order": {"agree": 10, "disagree": 0}}, "r²SCAN against r²SCAN+rVV10": {"on_each_member's_sign": {"agree": 5, "disagree": 0}, "on_each_pair's_order": {"agree": 10, "disagree": 0}, "mean_difference": -0.068, "mean_absolute_difference_as_percent_of_the_mean_size": 3.9, "mean_absolute_difference_in_changes_between_members_as_percent_of_their_mean_size": 1.4}, "PBEsol against r²SCAN+rVV10": {"on_each_member's_sign": {"agree": 5, "disagree": 0}, "on_each_pair's_order": {"agree": 10, "disagree": 0}, "mean_difference": 0.046, "mean_absolute_difference_as_percent_of_the_mean_size": 2.7, "mean_absolute_difference_in_changes_between_members_as_percent_of_their_mean_size": 16.0}, "LDA against r²SCAN+rVV10": {"on_each_member's_sign": {"agree": 5, "disagree": 0}, "on_each_pair's_order": {"agree": 10, "disagree": 0}, "mean_difference": 0.136, "mean_absolute_difference_as_percent_of_the_mean_size": 7.9, "mean_absolute_difference_in_changes_between_members_as_percent_of_their_mean_size": 18.8}, "HSE06 against r²SCAN+rVV10": {"on_each_member's_sign": {"agree": 5, "disagree": 0}, "on_each_pair's_order": {"agree": 10, "disagree": 0}, "mean_difference": 0.006, "mean_absolute_difference_as_percent_of_the_mean_size": 0.6, "mean_absolute_difference_in_changes_between_members_as_percent_of_their_mean_size": 4.9}}}, {"quantity": "the wurtzite phase's d33 with its plane clamped, in pm/V", "methods_and_checks": ["DFT, for one domain at 0 K, from structures that the learned potential PET-MAD proposed. Each functional has its own relaxations. Against measurements, the constants d of stress-free cells in r²SCAN+rVV10 had errors of −22 to +28% (9 values) in AlN and its alloys."], "members": [{"member": "n = 0 (Al40Sc8N48)", "r²SCAN+rVV10": 6.98, "r²SCAN": 6.71, "PBEsol": 7.99, "LDA": 8.1, "HSE06": 7.11}, {"member": "n = 4 (Al36Sc8Ga4N48)", "r²SCAN+rVV10": 6.4, "r²SCAN": 6.16, "PBEsol": 7.23, "LDA": 7.31, "HSE06": 6.5}, {"member": "n = 8 (Al32Sc8Ga8N48)", "r²SCAN+rVV10": 5.93, "r²SCAN": 5.7, "PBEsol": 6.61, "LDA": 6.68, "HSE06": 6.0}, {"member": "n = 16 (Al24Ga16Sc8N48)", "r²SCAN+rVV10": 5.14, "r²SCAN": 4.92, "PBEsol": 5.59, "LDA": 5.63, "HSE06": 5.14}, {"member": "n = 24 (Ga24Al16Sc8N48)", "r²SCAN+rVV10": 4.59, "r²SCAN": 4.38, "PBEsol": 4.88, "LDA": 4.92, "HSE06": 4.54}], "agreement": {"margin": 0.05, "all methods": {"on_each_member's_sign": {"agree": 5, "disagree": 0}, "on_each_pair's_order": {"agree": 10, "disagree": 0}}, "r²SCAN against r²SCAN+rVV10": {"on_each_member's_sign": {"agree": 5, "disagree": 0}, "on_each_pair's_order": {"agree": 10, "disagree": 0}, "mean_difference": -0.234, "mean_absolute_difference_as_percent_of_the_mean_size": 4.0, "mean_absolute_difference_in_changes_between_members_as_percent_of_their_mean_size": 2.3}, "PBEsol against r²SCAN+rVV10": {"on_each_member's_sign": {"agree": 5, "disagree": 0}, "on_each_pair's_order": {"agree": 10, "disagree": 0}, "mean_difference": 0.652, "mean_absolute_difference_as_percent_of_the_mean_size": 11.2, "mean_absolute_difference_in_changes_between_members_as_percent_of_their_mean_size": 30.1}, "LDA against r²SCAN+rVV10": {"on_each_member's_sign": {"agree": 5, "disagree": 0}, "on_each_pair's_order": {"agree": 10, "disagree": 0}, "mean_difference": 0.72, "mean_absolute_difference_as_percent_of_the_mean_size": 12.4, "mean_absolute_difference_in_changes_between_members_as_percent_of_their_mean_size": 33.1}, "HSE06 against r²SCAN+rVV10": {"on_each_member's_sign": {"agree": 5, "disagree": 0}, "on_each_pair's_order": {"agree": 10, "disagree": 0}, "mean_difference": 0.05, "mean_absolute_difference_as_percent_of_the_mean_size": 1.2, "mean_absolute_difference_in_changes_between_members_as_percent_of_their_mean_size": 7.6}}}, {"quantity": "the wurtzite phase's thickness coupling kt², in %", "methods_and_checks": ["DFT, for one domain at 0 K, from structures that the learned potential PET-MAD proposed. Each functional has its own relaxations. Against measurements, the coupling of stress-free cells in r²SCAN+rVV10 had errors of −4 to +94% (7 values) in AlN and its alloys."], "members": [{"member": "n = 0 (Al40Sc8N48)", "r²SCAN+rVV10": 12.6, "r²SCAN": 11.8, "PBEsol": 13.8, "LDA": 14.9, "HSE06": 12.9}, {"member": "n = 4 (Al36Sc8Ga4N48)", "r²SCAN+rVV10": 11.0, "r²SCAN": 10.2, "PBEsol": 11.9, "LDA": 12.8, "HSE06": 11.3}, {"member": "n = 8 (Al32Sc8Ga8N48)", "r²SCAN+rVV10": 9.7, "r²SCAN": 9.0, "PBEsol": 10.4, "LDA": 11.2, "HSE06": 10.0}, {"member": "n = 16 (Al24Ga16Sc8N48)", "r²SCAN+rVV10": 7.6, "r²SCAN": 7.0, "PBEsol": 7.9, "LDA": 8.5, "HSE06": 7.7}, {"member": "n = 24 (Ga24Al16Sc8N48)", "r²SCAN+rVV10": 6.2, "r²SCAN": 5.6, "PBEsol": 6.2, "LDA": 6.7, "HSE06": 6.1}], "agreement": {"margin": 0.15, "all methods": {"on_each_member's_sign": {"agree": 5, "disagree": 0}, "on_each_pair's_order": {"agree": 10, "disagree": 0}}, "r²SCAN against r²SCAN+rVV10": {"on_each_member's_sign": {"agree": 5, "disagree": 0}, "on_each_pair's_order": {"agree": 10, "disagree": 0}, "mean_difference": -0.7, "mean_absolute_difference_as_percent_of_the_mean_size": 7.4, "mean_absolute_difference_in_changes_between_members_as_percent_of_their_mean_size": 3.7}, "PBEsol against r²SCAN+rVV10": {"on_each_member's_sign": {"agree": 5, "disagree": 0}, "on_each_pair's_order": {"agree": 10, "disagree": 0}, "mean_difference": 0.62, "mean_absolute_difference_as_percent_of_the_mean_size": 6.6, "mean_absolute_difference_in_changes_between_members_as_percent_of_their_mean_size": 18.5}, "LDA against r²SCAN+rVV10": {"on_each_member's_sign": {"agree": 5, "disagree": 0}, "on_each_pair's_order": {"agree": 10, "disagree": 0}, "mean_difference": 1.4, "mean_absolute_difference_as_percent_of_the_mean_size": 14.9, "mean_absolute_difference_in_changes_between_members_as_percent_of_their_mean_size": 27.8}, "HSE06 against r²SCAN+rVV10": {"on_each_member's_sign": {"agree": 5, "disagree": 0}, "on_each_pair's_order": {"agree": 10, "disagree": 0}, "mean_difference": 0.18, "mean_absolute_difference_as_percent_of_the_mean_size": 2.3, "mean_absolute_difference_in_changes_between_members_as_percent_of_their_mean_size": 6.2}}}, {"quantity": "the wurtzite phase's C33, in GPa", "methods_and_checks": ["DFT, for one domain at 0 K, from structures that the learned potential PET-MAD proposed. Each functional has its own relaxations. Against measurements, the stiffness of stress-free cells in r²SCAN+rVV10 had errors of −16 to +14% (19 values) in AlN and its alloys."], "members": [{"member": "n = 0 (Al40Sc8N48)", "r²SCAN+rVV10": 285.0, "r²SCAN": 287.0, "PBEsol": 260.0, "LDA": 269.0, "HSE06": 283.0}, {"member": "n = 4 (Al36Sc8Ga4N48)", "r²SCAN+rVV10": 292.0, "r²SCAN": 293.0, "PBEsol": 268.0, "LDA": 278.0, "HSE06": 290.0}, {"member": "n = 8 (Al32Sc8Ga8N48)", "r²SCAN+rVV10": 298.0, "r²SCAN": 299.0, "PBEsol": 275.0, "LDA": 286.0, "HSE06": 296.0}, {"member": "n = 16 (Al24Ga16Sc8N48)", "r²SCAN+rVV10": 306.0, "r²SCAN": 306.0, "PBEsol": 285.0, "LDA": 298.0, "HSE06": 305.0}, {"member": "n = 24 (Ga24Al16Sc8N48)", "r²SCAN+rVV10": 309.0, "r²SCAN": 309.0, "PBEsol": 291.0, "LDA": 305.0, "HSE06": 310.0}], "agreement": {"margin": 1.5, "all methods": {"on_each_member's_sign": {"agree": 5, "disagree": 0}, "on_each_pair's_order": {"agree": 10, "disagree": 0}}, "r²SCAN against r²SCAN+rVV10": {"on_each_member's_sign": {"agree": 5, "disagree": 0}, "on_each_pair's_order": {"agree": 10, "disagree": 0}, "mean_difference": 0.8, "mean_absolute_difference_as_percent_of_the_mean_size": 0.3, "mean_absolute_difference_in_changes_between_members_as_percent_of_their_mean_size": 8.1}, "PBEsol against r²SCAN+rVV10": {"on_each_member's_sign": {"agree": 5, "disagree": 0}, "on_each_pair's_order": {"agree": 10, "disagree": 0}, "mean_difference": -22.2, "mean_absolute_difference_as_percent_of_the_mean_size": 7.4, "mean_absolute_difference_in_changes_between_members_as_percent_of_their_mean_size": 27.4}, "LDA against r²SCAN+rVV10": {"on_each_member's_sign": {"agree": 5, "disagree": 0}, "on_each_pair's_order": {"agree": 10, "disagree": 0}, "mean_difference": -10.8, "mean_absolute_difference_as_percent_of_the_mean_size": 3.6, "mean_absolute_difference_in_changes_between_members_as_percent_of_their_mean_size": 48.4}, "HSE06 against r²SCAN+rVV10": {"on_each_member's_sign": {"agree": 5, "disagree": 0}, "on_each_pair's_order": {"agree": 10, "disagree": 0}, "mean_difference": -1.2, "mean_absolute_difference_as_percent_of_the_mean_size": 0.5, "mean_absolute_difference_in_changes_between_members_as_percent_of_their_mean_size": 11.3}}}]}